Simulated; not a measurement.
{"formula": "YScO3", "space_group": "Ibca", "property": "barrier to an ion's migration", "of": {"ion": "Y", "charge": 3, "mechanism": "vacancy", "path": "the easiest"}, "method": {"name": "HSE06 in a supercell, on paths from nudged elastic bands in the learned potential PET-MAD", "program": "The DFT code, with UPET 0.3.1 and ASE 3.30 for the paths", "known_error": "In our tests on 21 barriers of charged defects in insulators, nearly all of them vacancies, HSE06 missed the measured one by 0.16 eV on average and was too low in 17, where r²SCAN missed by 0.13 eV; none of those had a charge of over 2, for which supercells err more."}, "notes": ["The barrier is the least energy, above the lowest form of one isolated vacancy, at which the hops that were found join into an endless path. The energy to make the vacancy, its binding to other defects, and zero-point motion are left out.", "The supercell has 80 atoms and repeats every 10.2 Å, with the crystal's lattice held. The vacancy is made by removing Y³⁺, against a uniform background charge, so no polaron goes with it. A real vacancy may take a lower charge than that. The lattice is r²SCAN's, and HSE06's own could give another barrier. The potential has no notion of charge, so its own energies may be those of another charge.", "The potential's own figures and the size corrections come from structures that the learned potential PET-MAD relaxed and DFT didn't. The potential was trained on r²SCAN, and has no notion of charge.", "Each energy has its own size correction, for the strain between the defect and its periodic copies, which the potential finds in a cell of 320 atoms. By a sum over point charges, the charge's interaction with its copies makes the barrier too high by about 1.4 eV divided by the static permittivity, which wasn't calculated.", "HSE06 samples the supercell's whole zone with one special k-point.", "An element's sites are numbered in the order in which the structure lists them.", "The search follows a limited number of forms and hops, and can miss a lower path.", "Fixed settings of the search for hops, unless a run says otherwise: BFGS relaxes the defect's forms to 0.015 eV/Å or for 150 steps, whichever comes first. Each hop is first relaxed halfway along, in up to 5 of the roomiest ways past the atoms in between. Only hops that may bear on a barrier, and a few more, get a band, by one of those ways. Another way gets one only if its middle lies below that band's top, so a lower way can be missed. A band starts with 5 to 9 images between its ends, and has springs of 1 eV/Å² and the improved tangent. FIRE moves it to 0.3 eV/Å or for 25 steps, and then, with its top image climbing and looser limits for the others, to 0.04 eV/Å or for 80 steps. A band that passes a resting place is split there. A top image that hasn't settled is then moved on its own, by BFGS. A hop is given up if its ends relax to other places, if over 0.12 eV/Å is left on its top image, or if an atom jumps over 2.2 Å between images. In a larger cell BFGS relaxes each form and saddle to 0.01 eV/Å or for 110 steps, with a saddle kept from moving along its band. Any band still running 120 minutes into the search is stopped, and so is any relaxation at 180 minutes.", "Fixed settings of DFT's correction of a hop: it takes up to 10 quasi-Newton steps, which start from the potential's force constants and move no atom over 0.2 Å. They end once the next is predicted to change the energy by under 0.02 eV, or 0.06 after the last that is allowed, and that change is added. A saddle whose first forces reach 0.15 eV/Å (rms) is also tested by a step off it, if any step is left. HSE06 takes its own such steps after the semilocal functional's, from that one's geometry and force constants wherever it has settled the cell.", "The remaining notes are on the crystal's structure and ground state.", "The gap in r²SCAN is typically 20 to 30% too narrow, by our tests."], "caution": "Some of these results are doubtful; see the notes after them.", "values": {"barrier_by_its_own_sites_alone_eV": 1.8, "path_crosses_the_crystal": "along a", "hops_calculated_in_DFT": [{"between": "Y1 and Y2", "length_Å": 3.86, "saddle_above_the_lowest_form_eV": 1.8}], "energy_above_the_lowest_form_eV": {"Y1": 0.0, "Y2": 0.14}, "neighbours_of_the_moving_ion": {"at_the_limiting_saddle": "3 O at 2.06 to 2.24 Å", "nearest_other_atom_there": "O at 2.42 Å", "nearest_O_there_had_they_not_moved": "1.75 to 2.26 Å", "nearest_O_when_it_is_on_its_lattice_site": "6 at 2.23 to 2.27 Å"}, "size_correction_in_the_barrier_eV": -0.08, "by_the_learned_potential_alone": {"barrier_by_its_own_sites_alone_eV": 1.67, "energies_along_the_limiting_hop_without_size_correction_eV": [0.0, 0.58, 1.43, 1.75, 1.6, 1.42, 0.47, 0.22, 0.1], "limiting_hop_bows_by_Å": 0.8}}, "structure": {"cell": {"a": 10.187, "b": 10.213, "c": 10.293}, "sites": [["Y", "8d", 0.25, 0.0322, 0], ["Y", "8e", 0, 0.25, 0.0361], ["Sc", "8b", 0.25, 0.25, 0.25], ["Sc", "8c", 0.4626, 0, 0.25], ["O", "16f", 0.1098, 0.1505, 0.8744], ["O", "16f", 0.1163, 0.1082, 0.1616], ["O", "16f", 0.1577, 0.1224, 0.6182]], "relaxed_in": "r²SCAN", "starting_structure": "an ordered model of a disordered alloy, made by putting other elements into a structure from the Materials Project or the Crystallography Open Database and relaxing it with the learned potential PET-OMat"}, "ground_state": {"method": "r²SCAN", "program": "dft", "energy_above_hull_meV_per_atom": 38, "magnetic_order": "none"}, "notes_on_the_results": {"notes": ["Only hops between Y's own sites were tried, and the limiting one is 3.86 Å long, while Sc has like sites 3.37 Å from them. A path by way of those is probably lower, so this needn't be Y's real barrier. In three zinc-blende alloys, an ion's barrier by such long hops was 1.7 to 2.3 times that by short ones, at a composition where it had most of the sites.", "As the potential relaxes it, without DFT, the vacancy is lowest at Y1. It is 0.12 eV higher at Y2.", "For comparison, r²SCAN by the DFT code puts the limiting saddle 1.72 eV above the same form of the vacancy, with the same correction for the cell's size, where HSE06 has 1.80.", "On the vacancy as r²SCAN had relaxed it, HSE06 found forces of 0.06 eV/Å (rms), for which the change from relaxing, under 0.02 eV, was only estimated. On the saddle as r²SCAN had relaxed it, HSE06 found forces of 0.07 eV/Å (rms), and took 1 step, which moved atoms by up to 0.05 Å.", "Of 10 candidate hops, the potential has a finished band for 3. With no correction for the cell's size, it has the limiting hop's top at 1.75 eV. The lowest hops that this calculation left to the potential are one from Y1 to Y2, of 3.40 Å, with its top at 2.56 eV; one from Y1 to Y1, of 5.19 Å in the bc plane, at 4.75 eV.", "HSE06's barrier was sought only for the easiest path. In the semilocal functional, the easiest path takes 1.72 eV, and joining hops into one network in all three directions takes 4.40 eV, by a calculation that rests partly on structures which only the potential relaxed. The 4.40 eV is by Y's own sites alone, and a path by way of Sc's is probably lower.", "In the supercell the potential has 1.75 eV for the saddle that limits its own easiest path, and on the same structures, with no atom moved, a second potential, PET-OMat, has 1.59 eV.", "The remaining notes are on the crystal's structure and ground state.", "Another structure of this formula, one from the Materials Project in space group Pnma, lies 23 meV per atom below the crystal."]}, "run_times": {"this_property": ["HSE06 single point, 6 runs: from 20 s (40 atoms, 4 k-points) to 59 s (79 atoms, 1 k-point, charged cell) on 16 vCPUs (AMD EPYC), summing to 4.7 min.", "r²SCAN single point, 7 runs: from 13 s (40 atoms, 4 k-points) to 25 s (79 atoms, 1 k-point, charged cell) on 4 vCPUs (AMD EPYC), summing to 2.6 min.", "The learned potential PET-MAD, relaxations and nudged elastic bands for a vacancy's hops, then single points of the smaller cell in PET-OMat (79 atoms, at least 3 paths, minima and saddles relaxed again with 319 atoms): 6.8 min on 16 vCPUs (Intel Xeon).", "The learned potential PET-MAD, finite-difference Hessian to precondition DFT's steps, 3 runs (79 atoms): 60 to 61 s each on 4 vCPUs (Intel Xeon), summing to 3.0 min.", "Together these used 3.5 vCPU-hours."]}}